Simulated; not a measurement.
{"formula": "(H3O)Fe(AsF6)2F", "space_group": "Pnma", "property": "effective masses", "method": {"name": "r²SCAN+U+rVV10 without spin–orbit coupling or phonons, as the bare bands' conductivity masses, averaged over each edge's carriers at 300 K", "program": "The DFT code and BoltzTraP2 26.3.1"}, "notes": ["A carrier's mass is the harmonic mean over directions.", "The distance to the next band is the least at one k-point, among the states within 0.1 eV of the edge.", "The moments are held in their order, which a real crystal may have lost at 300 K. Another order, even of nearly the same energy, can halve or double a heavy mass.", "Values are capped at 50 mₑ. A heavier mass is only rough, and the interpolation's noise can make it far too light.", "These masses can depend strongly on the U, and with the same U two codes differed by a quarter in one of our tests. Real carriers in such a crystal may hop as small polarons, which are left out.", "Coordinates of k are in the reciprocal axes of the conventional cell.", "The remaining notes are on the crystal's structure and ground state.", "In our tests on five chlorides and bromides, the gap in r²SCAN with a U was up to 1.5 eV too narrow. We have tested no fluoride, whose gap may be several eV too narrow.", "r²SCAN+U+rVV10 can choose the wrong magnetic order, or give one to a crystal that really has none."], "caution": "Some of these results are doubtful; see the notes after them.", "structure": {"cell": {"a": 12.222, "b": 7.168, "c": 10.373}, "sites": [["Fe", "4a", 0, 0, 0], ["H", "4c", 0.1661, 0.25, 0.4354], ["H", "8d", 0.1529, 0.1353, 0.5738], ["As", "4c", 0.3462, 0.25, 0.2514], ["As", "4c", 0.4038, 0.25, 0.7833], ["O", "4c", 0.1771, 0.25, 0.5301], ["F", "4c", 0.0447, 0.25, 0.7374], ["F", "4c", 0.0542, 0.25, 0.0125], ["F", "4c", 0.2065, 0.25, 0.2856], ["F", "4c", 0.2642, 0.25, 0.7929], ["F", "4c", 0.4835, 0.25, 0.2223], ["F", "8d", 0.1047, 0.5794, 0.1589], ["F", "8d", 0.0846, 0.5759, 0.3969], ["F", "8d", 0.137, 0.5791, 0.8725], ["F", "8d", 0.1759, 0.578, 0.6376]], "relaxed_in": "r²SCAN+U+rVV10 (U = 2.5 eV on Fe)", "starting_structure": "a calculated one from the Materials Project"}, "values": {"electron_mass_mₑ": 0.84, "electron_masses_by_direction_mₑ": {"along c": 0.82, "along a": 0.83, "along b": 0.87}, "electron_density_of_states_mass_mₑ": 0.82, "effective_density_of_conduction_states_at_300_K_per_cm3": 1.9e+19, "conduction_bottom_at": "Γ", "distance_to_the_next_conduction_band_of_its_spin_eV": 0.41, "hole_mass_mₑ": "over 50", "hole_masses_by_direction_mₑ": {"along c": "over 50", "along b": "over 50", "along a": "over 50"}, "hole_density_of_states_mass_mₑ": 30, "effective_density_of_valence_states_at_300_K_per_cm3": 4.2e+21, "valence_top_at": "zone-boundary point k = (0, 0, 0.5)", "distance_to_the_next_valence_band_of_its_spin_eV": 0.0}, "ground_state": {"method": "r²SCAN+U+rVV10", "program": "dft", "energy_above_hull_meV_per_atom": 28, "magnetic_order": "antiferromagnetic"}, "notes_on_the_results": {"notes": ["The valence band comes within 0.02 eV of its top at Γ too.", "Holes, whose edge lies at the zone-boundary point k = (0, 0, 0.5): 6400 mₑ along c, 46000 along b and over 100000 along a, with a harmonic mean of 16000. Their band comes within 0.02 eV of that edge at Γ, where the gap counts as direct. Their density-of-states mass, with all bands and valleys, is 30.3 mₑ. Two bands of one spin meet at the edge, to within 5 meV.", "The remaining notes are on the crystal's structure and ground state.", "The crystal's relaxation moved far from the starting structure."], "on_the_method": {"known_error": "We have no test on magnets or on bands as narrow as its holes', whose masses depend strongly on the functional and the U, and whose real carriers often hop as small polarons."}}, "run_times": {"this_property": ["r²SCAN+U+rVV10 single point with band energies, 7 runs (80 atoms, 54 k-points, spin-polarised): from 81 s (bands at 1 k-point) to 11 min (bands at 245 k-points) on 16 vCPUs, summing to 36 min.", "BoltzTraP2, band interpolation and Boltzmann transport (80 atoms, 8 bands, 413 irreducible k-points): 10 s on 4 vCPUs (AMD EPYC).", "Together these used 9.5 vCPU-hours."]}}